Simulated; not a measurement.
{"formula": "Cd2Ru2O7", "space_group": "Fd-3m", "property": "electric field gradients and quadrupole couplings", "method": {"name": "r²SCAN", "program": "dft", "known_error": "In our tests on 74 crystals, none a known magnet or with a U, 83 quadrupole couplings lay typically 10% from the measured ones, but small ones can be far off, and in four salts with nearly degenerate d orbitals Fe's Mössbauer splittings were mostly 1.6 to 3 times too large."}, "notes": ["The gradients are for atoms at rest. Vzz is the tensor's principal value of largest size. A coupling is the size of eQVzz/h, for the isotope's tabulated quadrupole moment Q (Stone, IAEA, INDC(NDS)-0833, 2021). A site's number counts its element's sites in the structure's order.", "The remaining notes are on the crystal's structure and ground state.", "r²SCAN can choose the wrong magnetic order, or give one to a crystal that really has none."], "caution": "Some of these results are doubtful; see the notes after them.", "values": {"sites": {"Cd": {"Vzz_1e21_V_per_m2": -15.9, "asymmetry": 0.05}, "Ru": {"Vzz_1e21_V_per_m2": 1.49, "asymmetry": 0.77, "isotope": "101Ru", "quadrupole_coupling_size_MHz": 16.6, "highest_NQR_line_MHz": 4.56}, "O1": {"Vzz_1e21_V_per_m2": 0.47, "asymmetry": 0.86, "Vzz_axis": "along ⟨100⟩", "isotope": "17O", "quadrupole_coupling_size_MHz": 0.291, "highest_NQR_line_MHz": 0.079}, "O2": {"Vzz_1e21_V_per_m2": 7.49, "asymmetry": 0.63, "Vzz_axis": "along ⟨110⟩", "isotope": "17O", "quadrupole_coupling_size_MHz": 4.64, "highest_NQR_line_MHz": 1.3}}}, "structure": {"origin_choice": 2, "cell": {"a": 10.135}, "sites": [["Cd", "16c", 0, 0, 0], ["Ru", "16d", 0.5, 0.5, 0.5], ["O", "8a", 0.125, 0.125, 0.125], ["O", "48f", 0.4301, 0.125, 0.125]], "relaxed_in": "r²SCAN", "starting_structure": "a calculated one from the Materials Project"}, "ground_state": {"method": "r²SCAN", "program": "dft", "energy_above_hull_meV_per_atom": 0, "magnetic_order": "antiferromagnetic"}, "notes_on_the_results": {"notes": ["By Löwdin's projections, O1's p orbital along the axis of Vzz holds 1.75 electrons, and the two across it 1.75 each on average; O2's p orbital along the axis of Vzz holds 1.52 electrons, and the two across it 1.73 each on average. These counts move charge from anions to cations, so they compare only between sites with like neighbours, and to about 0.03 electron. In our tests such counts followed large changes of a gradient, but not always those of about 10%.", "The structure's symmetry would allow no gradient at O1, but the magnetic order, or a distortion too slight to be shown, breaks that symmetry.", "The gradients are those of the magnetic state, whose order, uneven filling of the orbitals or slight distortion can give a site a gradient or an asymmetry that the structure's symmetry forbids. Where it makes a site's atoms differ, the largest is given. Vzz runs from +6.31 to +7.49 at O2. An NQR line leaves out the hyperfine field of that order, which would split it.", "Where the asymmetry is near 1, Vzz's sign and axis say little.", "The remaining notes are on the crystal's structure and ground state.", "In its magnetic order, a distortion shifts atoms by up to 0.06 Å, which is averaged out in the structure that is given.", "Without a U, the gap in r²SCAN of a compound with moments on an open d shell can be several times too narrow.", "The ground state leaves out spin–orbit coupling, which is strong on Ru, and can change or remove the moments, and with them the order and any gap."]}, "run_times": {"this_property": ["r²SCAN single point with electric field gradients (44 atoms, 72 k-points, spin-polarised): 78 s on 16 vCPUs (AMD EPYC).", "r²SCAN single point (44 atoms, 72 k-points, spin-polarised): 1.8 min on 16 vCPUs (AMD EPYC).", "Together these used 49 vCPU-minutes."]}}